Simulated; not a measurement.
{"formula": "CoNi6Pt", "space_group": "P-6m2", "property": "magnetic moments under pressure", "method": {"name": "r²SCAN, from cells of slightly less and more volume with the shape and atoms relaxed, at 0 K", "program": "dft", "known_error": "In our tests of r²SCAN on three strongly magnetic metals, the net moment's fall with pressure was within 12% of the measured one in two of them, but three times too small in YFe₂, and in 29 crystals whose d ln m/d ln V was 1 or more, another meta-GGA found no magnetic order in half, and typically differed by a factor of two in the rest."}, "notes": ["The values leave out spin–orbit coupling.", "The remaining notes are on the crystal's structure and ground state.", "r²SCAN puts the magnetic metals Cr, Fe and Co too low in energy beside many of their compounds, so one that has been made can seem unstable, most of all where that element is among its competing phases.", "r²SCAN can give a metal moments that are too large, or that the real one lacks, and can choose the wrong order."], "caution": "Some of these results are doubtful; see the notes after them.", "values": {"log_moment_slope_with_log_volume": 0.98, "hydrostatic_bulk_modulus_GPa": 220}, "structure": {"cell": {"a": 5.034, "c": 4.109}, "sites": [["Co", "1a", 0, 0, 0], ["Ni", "3j", 0.5042, 0.4958, 0], ["Ni", "3k", 0.8342, 0.1658, 0.5], ["Pt", "1d", "1/3", "2/3", 0.5]], "relaxed_in": "r²SCAN", "starting_structure": "a calculated one from the Alexandria database"}, "ground_state": {"method": "r²SCAN", "program": "dft", "energy_above_hull_meV_per_atom": 63, "magnetic_order": "ferromagnetic"}, "notes_on_the_results": {"notes": ["With 2% less and more volume (steps of 0.02 in ln V), and the shape and atoms relaxed, in the same magnetic order, the pressure changes by +4.61 and −4.19 GPa, which is a bulk modulus of 220 GPa. Each 1% of volume changes a by 0.34% and c by 0.32%.", "The integral of the spin density's size, which is 1.01 μB per atom, changes by −2.11% when squeezed and by +1.82% when stretched, so d ln m/d ln V is 0.98. The net moment changes by −0.140 and +0.117 μB per formula unit.", "Its elastic constants didn't settle whether the structure is mechanically stable, and these results are for it with its symmetry kept."]}, "run_times": {"this_property": ["r²SCAN relaxation in a fixed cell, 5 runs (8 atoms, 1,200 k-points, spin-polarised): from 31 s (1 step) to 2.1 min (3 steps) on 16 vCPUs (Intel Xeon), summing to 5.4 min."]}}